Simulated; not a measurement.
{"formula": "Cs2W3O9(TeO3)", "space_group": "P6_3", "property": "relaxed structure and ground state", "method": {"name": "r²SCAN", "program": "VASP 6.6.1", "in_general": "The crystal is relaxed with density functional theory in VASP, a plane-wave PAW code, using r²SCAN, a meta-GGA functional, with spin. DFT starts from a learned potential's guess (PET-MAD or PET-OMat) where that lies near the starting structure, and from the starting structure too where the guess goes far. A few collinear magnetic orders are tried wherever a moment survives, and the relaxation keeps the starting symmetry unless such an order lowers it. All this is at 0 K, for perfectly ordered crystals, without zero-point energy, spin–orbit coupling, a Hubbard U or long-range dispersion forces. VASP gives the energies, forces and stresses, and our own optimiser moves the atoms and the cell, with the stress corrected for the finite cutoff."}, "values": {"volume_Å3_per_atom": 16.26, "density_g_per_cm3": 6.45, "formation_energy_eV_per_atom": -2.199, "cohesive_energy_eV_per_atom": 5.6, "band_gap_eV": 3.16, "least_direct_gap_eV": 3.16, "magnetic_order": "none"}, "structure": {"cell": {"a": 7.337, "c": 12.553}, "sites": [["Cs", "2b", "1/3", "2/3", 0], ["Cs", "2b", "1/3", "2/3", 0.3604], ["W", "6c", 0.1479, 0.3382, 0.6662], ["Te", "2a", 0, 0, 0.4309], ["O", "6c", 0.0901, 0.5483, 0.6297], ["O", "6c", 0.1217, 0.2479, 0.1748], ["O", "6c", 0.127, 0.8664, 0.5025], ["O", "6c", 0.1934, 0.3869, 0.8025]], "relaxed_in": "r²SCAN", "starting_structure": "a measured one from the Crystallography Open Database", "before_relaxation": {"space_group": "P6_3", "cell": {"a": 7.328, "c": 12.408}, "sites": [["Cs", "2b", "1/3", "2/3", 0], ["Cs", "2b", "1/3", "2/3", 0.3569], ["W", "6c", 0.1459, 0.3387, 0.6635], ["Te", "2a", 0, 0, 0.4269], ["O", "6c", 0.0883, 0.5483, 0.6253], ["O", "6c", 0.1226, 0.2493, 0.1731], ["O", "6c", 0.1284, 0.8664, 0.4988], ["O", "6c", 0.1942, 0.39, 0.8012]]}}, "measured": ["Measured at an unlisted temperature: a = 7.328 Å and c = 12.408 Å (Zhao et al., Crystal Growth & Design, 2015; COD 4513481). The relaxed volume is 1.4% larger. In the measured cell, the relaxed fractional coordinates put every atom within 0.04 Å of its measured place."], "notes_on_the_results": {"notes": ["Relaxed Cs₂W₃O₉(TeO₃): space group P6_3, 36 atoms in the primitive cell, 16.26 Å³ per atom, 6.45 g/cm³", "Neighbours: Cs1 has 15 O at 3.05 to 3.72 Å. Cs2 has 15 O (3 at 3.14 and 12 at 3.54 to 3.76 Å) [3 more O at 3.95 Å]. W has 6 O at 1.75 to 2.12 Å [WO₆ octahedron, uneven bonds, angles 80 to 100°]. Te has 3 O at 1.88 Å [TeO₃ trigonal pyramid]. O1 has 2 W at 1.85 and 2.02 Å (139° apart) and 1 Cs at 3.14 Å. O2 has 2 W at 1.84 and 2.03 Å (150° apart) and 2 Cs at 3.45 and 3.54 Å. O3 has 1 Te at 1.88 Å, 1 W at 2.12 Å (Te–O–W 132°) and 3 Cs (1 at 3.14, 1 at 3.67 and 1 at 3.72 Å). O4 has 1 W at 1.75 Å and 3 Cs (1 at 3.05 and 2 at 3.76 Å). The shortest W–W distance is 3.63 Å.", "Formation energy: −2.199 eV per atom, from bcc Cs (space group Im-3m), bcc W (space group Im-3m), trigonal Te (space group P3_121) and O₂ molecules.", "Magnetism: no moments survive from a start with parallel spins.", "Band gap (r²SCAN): 3.16 eV, direct, at Γ. The valence bands are as high at K, to within 0.01 eV."]}, "run_times": {"this_calculation": ["The learned potential PET-MAD, first guess at the structure, which DFT may not use (36 atoms): 14 s on 4 vCPUs (Intel Xeon).", "VASP, r²SCAN single point (36 atoms, 18 k-points, spin-polarised, light settings): 25 min on 4 vCPUs (AMD EPYC).", "VASP, r²SCAN single point (36 atoms, 48 k-points): 5.6 min on 16 vCPUs (Intel Xeon).", "The learned potential PET-OMat, finite-difference Hessian to precondition DFT's relaxation (36 atoms): 18 s on 4 vCPUs (Intel Xeon).", "VASP, r²SCAN relaxation (36 atoms, 18 k-points, 5 steps): 18 min on 16 vCPUs (AMD EPYC).", "VASP, r²SCAN single point with band energies (36 atoms, 18 k-points, bands at 32 k-points): 18 min on 16 vCPUs (Intel Xeon).", "Together these used 13 vCPU-hours."]}}